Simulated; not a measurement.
{"formula": "ZrCo3Si2", "space_group": "P6/mmm", "property": "optical response and colour of a metal", "method": {"name": "r²SCAN", "program": "dft", "known_error": "In our tests on 21 metals, its reflectance near 633 nm missed the measured one by 4 percentage points in the median, but by 19 to 28 in copper, TiN and AuAl₂, and in an earlier test by 38 in VN."}, "notes": ["The spectrum is that of independent particles, without local fields or spin–orbit coupling. The free electrons' damping isn't calculated, but taken as 0.1 eV. The transitions between bands are smeared by 0.1 eV, and their lifetimes, which would smooth peaks and dips, are left out.", "A reflectance is a flat surface's at normal incidence, and the colour is that of its mirror reflection in daylight. They and ε are means over polarisations. The film is free-standing and has that mean ε, and the sunlight is AM1.5G. The sphere is far smaller than the wavelength, and a value for a range is a mean over photon energy. The dip is the lowest clear local minimum from 390 to 750 nm, and its place is only rough.", "The lowest plasmon is taken as the first energy at which ε₁ rises through zero with an ε₂ under 2, or under 5 if that zero is sharp. The strongest peak of energy loss can lie far higher. Over 8 eV ε₁ often grazes zero, so the plasmon can be many eV wide, and another zero could have counted. Its energy hasn't been tested against measurement.", "The remaining notes are on the crystal's structure and ground state.", "r²SCAN puts the magnetic metals Cr, Fe and Co too low in energy beside many of their compounds, so one that has been made can seem unstable, most of all where that element is among its competing phases."], "values": {"unscreened_plasma_energy_of_free_electrons_eV": 4.71, "least_unscreened_plasma_energy_over_polarisations_eV": 2.88, "polarisation_of_plasmon_and_onset": "along c", "lowest_plasmon_eV": 9.62, "interband_onset_eV": null, "reflectance_percent": {"450 nm": 49, "550 nm": 51, "633 nm": 51, "650 nm": 50}, "permittivity_at_633_nm": {"ε1": 2.4, "ε2": 20}, "dip_in_reflectance": {"wavelength_nm": 700, "reflectance_percent": 48}, "interband_ε2": {"0.5 eV": 23, "0.75 eV": 25, "1 eV": 39, "1.25 eV": 33, "1.5 eV": 20, "2 eV": 19, "3 eV": 11, "5 eV": 7.4}, "colour_CIELAB": {"L*": 77, "a*": -2, "b*": 2, "C*": 3}, "sunlight_absorbed_by_an_opaque_piece_percent": 43, "daylight_through_a_10_nm_film_percent": 24, "width_of_hyperbolic_range_eV": 0.21, "absorption_of_a_small_sphere_in_water_um2_per_um3": {"400 to 700 nm": 16, "700 to 1350 nm": 5.6}, "mean_interband_ε2_from_800_to_2500_nm": 29}, "structure": {"cell": {"a": 4.964, "c": 3.535}, "sites": [["Zr", "1a", 0, 0, 0], ["Co", "3g", 0.5, 0, 0.5], ["Si", "2c", "1/3", "2/3", 0]], "relaxed_in": "r²SCAN", "starting_structure": "a calculated one from the Alexandria database"}, "ground_state": {"method": "r²SCAN", "program": "dft", "energy_above_hull_meV_per_atom": 41, "magnetic_order": "none"}, "notes_on_the_results": {"notes": ["The free electrons' plasma energy is 4.71 eV (2.9 across c and 7.1 along c). The plasmon is given for light polarised along c, where the crystal conducts best. That polarisation's ε₁ first rises through zero at 1.71 eV, but with an ε₂ of 19 that is too damped to count as a plasmon. The lowest zero that is sharp, or has little loss, is the plasmon at 9.62 eV.", "Up to 8 eV, the mean ε₂ of the transitions between bands has local peaks of 40 at 1.1 eV, 13 at 4.4 eV and 11 at 6.8 eV. For light polarised along c, the ε₂ of the transitions between bands is already over 1 at 0.3 eV, the lowest energy that is looked at, so no onset is given. A clear window, in which it stays under 1 just above the plasmon, is looked for only where the plasmon lies under 5 eV.", "At 633 nm, by axis, ε is 5.2 + 16i across c and −3.3 + 27i along c. Depending on the polarisation, it reflects 46% across c and 61% along c, a contrast of 15 points.", "Between 0.5 and 5 eV, a small sphere of it in water absorbs with its most prominent peak at 3.94 eV, where its cross-section for each volume is 41 μm² per μm³ and ε is −0.32 + 9.1i for the polarisation that absorbs most. By 5 eV that cross-section has risen further, to 51. The sphere's plasmon needs ε₁ near −3.5 and a small ε₂.", "From 0.59 eV to 0.80 eV the crystal is hyperbolic: ε₁ is negative for one polarisation and positive for another, and in both larger in size than ε₂. The loss matters least at 0.68 eV, where ε is 29 + 25i across c and −101 + 37i along c. Its lower end is set by the positive ε₁, and just beyond it ε is 22 + 22i across c. Its upper end is set by the positive ε₁, and just beyond it ε is 34 + 34i across c.", "The remaining notes are on the crystal's structure and ground state.", "Another structure of this formula, one from Alexandria in space group C2/m, lies 14 meV per atom below the crystal."]}, "run_times": {"this_property": ["r²SCAN single point with independent-particle optics (6 atoms, 972 k-points, 82 bands, k·p interpolation between the k-points): 84 s on 4 vCPUs (Intel Xeon)."]}}